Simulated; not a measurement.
{"formula": "C16H12MnN2O4", "space_group": "P-1", "property": "electronic permittivity and Born charges", "method": {"name": "HSE06 perturbation theory, with the ions held, on the structure from r²SCAN+rVV10, in its magnetic order", "program": "dft", "known_error": "In our tests of HSE06 on 15 magnetic insulators, beside four in which it gave no value or didn't finish, the electronic permittivity was typically 6% from the measured one, and no crystal's mean error was much over 10%, except in two compounds of Eu, whose values were 20 and 51% too high, but no tested crystal was molecular or hydrogen-bonded or was made of layers or chains."}, "notes": ["The indices and the reflectance, at normal incidence, hold well below the gap and above the vibrations, and the polarisability is by Clausius and Mossotti's relation. A single permittivity is a mean over directions, and the single index and the reflectance follow from the mean electronic permittivity. The principal indices are listed lowest first, and the birefringence is their spread.", "Tensors have x along a and y in the plane of a and b, and a Born tensor is that of the atom at its site's listed position, with a row for each direction of the field. An element's sites are numbered in the structure's order.", "The structure's stability wasn't tested in HSE06.", "The remaining notes are on the crystal's structure and ground state.", "Without a U, the gap in r²SCAN+rVV10 of a compound with moments on an open d shell can be several times too narrow.", "r²SCAN+rVV10 can choose the wrong magnetic order, or give one to a crystal that really has none."], "caution": "Some of these results are doubtful; see the notes after them.", "structure": {"cell": {"a": 4.914, "b": 7.838, "c": 9.495, "alpha": 69.05, "beta": 79.76, "gamma": 74.23}, "sites": [["N", "2i", 0.0412, 0.8127, 0.8503], ["H", "2i", 0.0746, 0.5218, 0.5915], ["H", "2i", 0.136, 0.7397, 0.3512], ["H", "2i", 0.2514, 0.5176, 0.1716], ["H", "2i", 0.2754, 0.3137, 0.0172], ["H", "2i", 0.3557, 0.9262, 0.7035], ["H", "2i", 0.3944, 0.1827, 0.5214], ["Mn", "1a", 0, 0, 0], ["C", "2i", 0.059, 0.607, 0.6619], ["C", "2i", 0.1216, 0.415, 0.2068], ["C", "2i", 0.1286, 0.3068, 0.1175], ["C", "2i", 0.2203, 0.8297, 0.7248], ["C", "2i", 0.2317, 0.7355, 0.623], ["C", "2i", 0.3385, 0.7696, 0.3529], ["C", "2i", 0.4111, 0.7751, 0.4806], ["C", "2i", 0.5027, 0.8167, 0.2027], ["O", "2i", 0.2487, 0.1601, 0.8092], ["O", "2i", 0.3783, 0.8282, 0.0924]], "relaxed_in": "r²SCAN+rVV10", "starting_structure": "a measured one from the Crystallography Open Database"}, "values": {"electronic_permittivity": 3.18, "refractive_index": 1.78, "principal_refractive_indices": [1.533, 1.768, 2.015], "birefringence": 0.483, "reflectance_below_the_gap": 0.079, "electronic_polarisability_Å3_per_formula_unit": 32.9, "electronic_permittivity_tensor": [[3.01, 0.25, -0.3], [0.25, 2.64, 0.41], [-0.3, 0.41, 3.89]], "born_charges_e": [{"site": "N", "mean": -0.67, "tensor": [[-0.46, -0.11, -0.05], [-0.07, -0.77, -0.31], [-0.05, -0.21, -0.77]]}, {"site": "H1", "mean": 0.08, "tensor": [[0.16, -0.06, 0], [-0.01, 0.05, -0.1], [0.01, -0.1, 0.04]]}, {"site": "H2", "mean": 0.12, "tensor": [[0.07, -0.04, 0.11], [-0.04, 0.22, -0.02], [0.14, 0.05, 0.06]]}, {"site": "H3", "mean": 0.15, "tensor": [[0.12, -0.02, 0.04], [0.01, 0.19, -0.01], [0.08, -0.02, 0.15]]}, {"site": "H4", "mean": 0.21, "tensor": [[0.15, -0.11, -0.04], [-0.14, 0.24, 0.13], [-0.08, 0.14, 0.24]]}, {"site": "H5", "mean": 0.11, "tensor": [[0.05, 0, 0.07], [0.01, 0.21, 0.02], [0.05, 0.05, 0.08]]}, {"site": "H6", "mean": 0.07, "tensor": [[-0.04, -0.08, 0.04], [-0.07, 0.17, -0.05], [0.05, -0.01, 0.08]]}, {"site": "Mn", "mean": 2.77, "tensor": [[2.8, 0.01, -0.26], [0.12, 2.37, 0.38], [0.36, 0.01, 3.13]]}, {"site": "C1", "mean": 0.17, "tensor": [[0.2, 0.13, -0.2], [0.06, 0.2, 0.1], [-0.36, 0.09, 0.13]]}, {"site": "C2", "mean": -0.28, "tensor": [[-0.12, 0.26, 0.22], [0.03, -0.14, -0.14], [0.02, -0.38, -0.59]]}, {"site": "C3", "mean": 0.17, "tensor": [[0.04, -0.12, -0.15], [0.2, 0.19, -0.04], [0.15, 0.31, 0.28]]}, {"site": "C4", "mean": 0.2, "tensor": [[0.27, 0.3, 0.16], [0, 0.24, 0.3], [-0.02, -0.1, 0.11]]}, {"site": "C5", "mean": -0.19, "tensor": [[-0.39, -0.3, -0.19], [-0.11, -0.3, -0.17], [0.25, 0.02, 0.12]]}, {"site": "C6", "mean": -0.5, "tensor": [[-0.08, 0.11, 0.32], [0.05, -0.27, -0.17], [0.13, -0.31, -1.14]]}, {"site": "C7", "mean": 0.2, "tensor": [[0.21, 0.02, -0.16], [0.07, -0.1, 0.19], [-0.18, 0.28, 0.48]]}, {"site": "C8", "mean": 2.14, "tensor": [[2.86, 0.4, 0.37], [0.21, 0.48, 0.53], [-0.13, 0.42, 3.07]]}, {"site": "O1", "mean": -1.65, "tensor": [[-2.59, -0.37, 0.46], [-0.18, -0.85, -0.06], [0.38, 0.03, -1.51]]}, {"site": "O2", "mean": -1.73, "tensor": [[-1.85, -0.01, -0.87], [-0.07, -0.96, -0.4], [-0.61, -0.26, -2.4]]}]}, "ground_state": {"method": "r²SCAN+rVV10", "program": "dft", "energy_above_hull_meV_per_atom": 219, "magnetic_order": "antiferromagnetic"}, "notes_on_the_results": {"notes": ["Light that passes straight through the layers has indices of 1.711 and 2.011, which differ by 0.300.", "Where the gap without exact exchange is narrow or closed, as it is here, HSE06's electronic permittivity can be far off.", "The remaining notes are on the crystal's structure and ground state.", "Its volume ends 5% smaller than in the measured structure from which it began. The calculation leaves out thermal and zero-point expansion."]}, "run_times": {"this_property": ["HSE06 single point (70 atoms, 18 k-points, spin-polarised): 78 s on 16 vCPUs (AMD EPYC).", "HSE06 DFPT permittivity and Born charges with their ground state (70 atoms, 18 k-points, further k-points of its own for the field's response, spin-polarised): 14 min on 32 vCPUs (AMD EPYC).", "Together these used 7.6 vCPU-hours."]}}